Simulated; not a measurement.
{"property": "hyperfine couplings of a paramagnetic defect, as ESR and ENDOR would see them", "host": "zinc-blende GaP", "formula": "GaP", "defect": "a vacancy of P", "symbol": "v_P", "charge": -2, "spin_S": "1/2", "method": "Every coupling is calculated by DFT, and not measured, in the plane-wave PAW program VASP 6.6.1 (a patched build), with the tensors as in Szász, Hornos, Marsman and Gali (Phys. Rev. B 88, 075202). Each is under its method's name: the screened hybrid HSE06; DD-PBE0, an unscreened hybrid with a share of 1/ε∞ = 0.107 of exact exchange (with ε∞ from r²SCAN in our DFT code); the meta-GGA r²SCAN; or the GGA PBEsol. With less exact exchange a trapped carrier tends to spread further. The cell has 216 sites, on r²SCAN's lattice from our DFT code, with one mean-value k-point, a cutoff of 280 eV and the PAW files Ga_GW and P_GW. The starting structure and the spin came from an earlier search over sites, shapes and spins, in r²SCAN and HSE06 in our DFT code. HSE06 relaxed it at that spin, aiming at forces under 0.05 eV/Å. Each method was then made self-consistent at that one structure and spin, from HSE06's orbitals. To show the one k-point's error, which is probably smaller in the hybrids, PBEsol was also run on a 2×2×2 Monkhorst–Pack mesh. It leaves out the frozen core's polarisation at Ga and P. No quadrupole coupling is given for Ga, as the field gradient there depends too much on the PAW file or on spin–orbit coupling. The calculation is scalar-relativistic, with no spin–orbit coupling, and so has no g shift and no orbital term. It has no vibrations either. Nuclear spins, moments and abundances are from EasySpin's table, after Stone (IAEA INDC(NDS)-0658 and 0650).", "lab_check": "For nuclei other than transition-metal guests' own, the method passed its check against 73 measured couplings of 45 centres: HSE06's median error in a coupling's size was 7%, with 65 within 30%. DD-PBE0's was 7%, r²SCAN's 10% and PBEsol's 19%. HSE06's median error in 16 measured quadrupole couplings' sizes was 8%, and 58 of 71 centres had the point group of their source's model. Signs weren't checked, and many of the measured values were read from abstracts or from others' tables. Another 8 measured centres have no finished calculation.", "known_error": "In tests in HSE06 on a few centres, the largest coupling of the atom with the most spin changed by up to 7% in a cell twice as large (5 centres, in SiC, AlN, Si₃N₄ and HfO₂), by up to 3% with a higher cutoff and finer grids (9 centres), and by under 1% when relaxed further (10). In the first two of those tests, weaker couplings changed by up to 11% and 6%. All of those were at the Γ point. For five more centres in smaller cells of InGaZnO₄, In₂O₃ and ZnO, three of them at a mean-value point, the higher cutoff and finer grids changed none by over 4%. In narrower gaps the spin reaches further, and the errors are larger: for Se⁺ in Si, in PBEsol, 512 sites on a mesh changed the nearest Si's coupling by about 20%, and a weaker one by over a factor of two. Each PAW file was tested on a few small radicals or free ions, against all-electron X2C in PySCF in the same functional, with the coupling's operator by our own code. Each isotope below has VASP's error in a for the worst test with s-like spin, and for the worst with pure p or d spin, whose a comes from polarisation alone, where there was such a test. Those errors are percentages of the all-electron HSE06 value, and a positive one lies on the side away from zero. With p or d spin, much of r²SCAN's and PBEsol's difference from HSE06 in a is this error in the core's treatment, so b and the atoms' spins compare the functionals more fairly. The field gradients weren't tested in that way. Quadrupole couplings of B, Zn, Ga, Ge and In may be somewhat off. Searching 61 defects again, with three times the random moves, found a lower state at 7 of their 183 stable charges (4%).", "definitions": "Couplings are for H = S·A·I, with the state's whole spin S, and include the sign of the isotope's magnetic moment. The isotropic part a is the contact term. The axial part b is half of the dipolar principal value of largest size, so an axial tensor has a + 2b along its axis and a − b across it. At g = 2, 28.0 MHz splits a line by 1 mT. Vzz is the electric field gradient's principal value of largest size, and η is |Vxx − Vyy|/|Vzz|. In the methods other than HSE06, b and Vzz are from the principal values whose axes lie nearest to HSE06's. An atom's spin is the net spin, in electrons, of all the space that is nearer to it than to any other atom, so a vacancy's is shared among its neighbours. The parts by angular momentum are those within its PAW sphere, which misses much of a diffuse orbital and can take in some of a neighbour's. Places are in Å from the defect's middle. They and the axes are in the Cartesian frame of the primitive cell below. A small v is a vacancy.", "notes": ["In the search this charge was never the lowest, at any Fermi level in the gap, so it would be seen only out of equilibrium, as after light or irradiation."], "structure_in_HSE06": {"in_words": "A 4-fold site of P is empty. Of the host's other atoms, these have drawn together: Ga–Ga from 3.86 to 2.84 Å and Ga–Ga from 3.86 to 2.73 Å.", "atoms_as_element_x_y_z_spin": ["Ga 1.06 -0.93 1.30 0.16", "Ga 1.02 0.90 -1.36 0.07", "Ga -1.02 -0.90 -1.37 0.07", "Ga -1.07 0.94 1.31 0.16"]}, "spin_on_all_atoms_by_element": {"HSE06": {"Ga": 0.62, "P": 0.38}, "DD-PBE0": {"Ga": 0.61, "P": 0.39}, "r²SCAN": {"Ga": 0.6, "P": 0.4}, "PBEsol": {"Ga": 0.59, "P": 0.41}, "PBEsol on the mesh": {"Ga": 0.59, "P": 0.41}}, "isotopes": {"⁶⁹Ga": {"I": "3/2", "γ/2π_MHz/T": 10.248, "Q_barn": 0.171, "natural_abundance_percent": 60.108, "tests_on_radicals": {"with s-like spin": {"all_electron_a_in_HSE06_MHz": 1783, "VASP's_error_percent": {"HSE06": 1, "r²SCAN": -4, "PBEsol": 1}}, "with pure p spin": {"all_electron_a_in_HSE06_MHz": -310, "VASP's_error_percent": {"HSE06": 6, "r²SCAN": 39, "PBEsol": 2}}, "VASP's_error_in_b_in_HSE06_percent": 3}}, "³¹P": {"I": "1/2", "γ/2π_MHz/T": 17.251, "natural_abundance_percent": 100.0, "tests_on_radicals": {"with s-like spin": {"all_electron_a_in_HSE06_MHz": 1159, "VASP's_error_percent": {"HSE06": 2, "r²SCAN": -4, "PBEsol": 3}}, "with pure p spin": {"all_electron_a_in_HSE06_MHz": 131, "VASP's_error_percent": {"HSE06": 14, "r²SCAN": -21, "PBEsol": 31}}, "VASP's_error_in_b_in_HSE06_percent": -1}}}, "about_the_shells": "No symmetry was imposed on the runs. The approximate point group has those of the crystal's operations that keep the nearby atoms within 0.07 Å (0.2 Å in a flexible network, if its bonds match), and the main spins and their couplings within 15%, in HSE06 or on a mesh if one was run. Spins and tensors are averaged over it, since the supercell and its k-point often have less symmetry than the defect. Where they split like nuclei by more than that, the group found is too low. A shell is the nuclei of one element that lie about as far from the defect's middle and whose principal values match within about 5% of the largest, by symmetry or by chance. Its values are their mean, and its place, neighbours and axis are those of one of them. Only the defect's own atoms, those with the most spin and the most strongly coupled are given, and none that lies nearly as close to the defect's image in the next cell. The values are for one frozen structure, whose spin can be gathered on fewer atoms than ESR finds. A real centre that hops or tunnels between like distortions shows their average, and one on another of the host's sites may differ.", "approximate_point_group": "C2", "shells": [{"nucleus": "⁶⁹Ga", "count": 2, "role": "the one with the most spin in HSE06", "place_Å": "1.06 -0.93 1.30", "neighbours": "3 P at 2.41 to 2.57 Å and 1 Ga at 2.84 Å", "spin_on_each_atom": {"HSE06": 0.161, "DD-PBE0": 0.151, "r²SCAN": 0.154, "PBEsol": 0.14, "PBEsol on the mesh": 0.123}, "spin_in_its_sphere_in_HSE06": {"s": 0.093, "p": 0.042, "d": 0.004}, "isotropic_a_MHz": {"HSE06": 1503, "DD-PBE0": 1395, "r²SCAN": 1384, "PBEsol": 1262, "PBEsol on the mesh": 1061}, "axial_b_MHz": {"HSE06": 22.4, "DD-PBE0": 19.7, "r²SCAN": 22.9, "PBEsol": 16.5, "PBEsol on the mesh": 14.8}, "principal_values_in_HSE06_MHz": [1548, 1486, 1474], "axis_of_b_in_HSE06": "0.09 -0.46 0.88"}, {"nucleus": "⁶⁹Ga", "count": 2, "caution": "Some of these results are doubtful; see the notes after them.", "place_Å": "-1.02 -0.90 -1.37", "from_the_nearest_atom_with_the_most_spin_Å": 3.25, "neighbours": "3 P at 2.39 to 2.58 Å and 1 Ga at 2.73 Å", "spin_on_each_atom": {"HSE06": 0.07, "DD-PBE0": 0.067, "r²SCAN": 0.07, "PBEsol": 0.062, "PBEsol on the mesh": 0.079}, "spin_in_its_sphere_in_HSE06": {"s": 0.022, "p": 0.015, "d": 0.008}, "isotropic_a_MHz": {"HSE06": 359, "DD-PBE0": 358, "r²SCAN": 388, "PBEsol": 318, "PBEsol on the mesh": 524}, "axial_b_MHz": {"HSE06": 11.0, "DD-PBE0": 9.91, "r²SCAN": 11.7, "PBEsol": 8.06, "PBEsol on the mesh": 9.81}, "principal_values_in_HSE06_MHz": [381, 349, 347], "axis_of_b_in_HSE06": "-0.14 0.65 0.75", "notes_on_the_results": {"caution": ["Between the one k-point and the mesh, PBEsol differs by over a third in this shell's largest hyperfine coupling, so every method is rough there."]}}, {"nucleus": "³¹P", "count": 2, "place_Å": "-2.60 2.58 0.07", "from_the_nearest_atom_with_the_most_spin_Å": 2.56, "neighbours": "4 Ga at 2.35 to 2.56 Å", "spin_on_each_atom": {"HSE06": 0.055, "DD-PBE0": 0.054, "r²SCAN": 0.055, "PBEsol": 0.052, "PBEsol on the mesh": 0.045}, "spin_in_its_sphere_in_HSE06": {"s": 0.012, "p": 0.018, "d": 0.003}, "isotropic_a_MHz": {"HSE06": 255, "DD-PBE0": 240, "r²SCAN": 247, "PBEsol": 229, "PBEsol on the mesh": 185}, "axial_b_MHz": {"HSE06": 11.9, "DD-PBE0": 11.3, "r²SCAN": 11.7, "PBEsol": 10.3, "PBEsol on the mesh": 9.74}, "principal_values_in_HSE06_MHz": [279, 246, 240], "axis_of_b_in_HSE06": "0.55 -0.53 0.64"}, {"nucleus": "⁶⁹Ga", "count": 2, "place_Å": "4.01 -4.01 1.33", "from_the_nearest_atom_with_the_most_spin_Å": 4.26, "neighbours": "4 P at 2.37 to 2.39 Å", "spin_on_each_atom": {"HSE06": 0.029, "DD-PBE0": 0.028, "r²SCAN": 0.028, "PBEsol": 0.029, "PBEsol on the mesh": 0.022}, "spin_in_its_sphere_in_HSE06": {"s": 0.011, "p": 0.012, "d": 0.002}, "isotropic_a_MHz": {"PBEsol": 184, "PBEsol on the mesh": 134}, "axial_b_MHz": {"HSE06": 5.77, "DD-PBE0": 5.46, "r²SCAN": 5.86, "PBEsol": 5.16, "PBEsol on the mesh": 4.14}, "principal_values_in_HSE06_MHz": [191, 174, 172], "axis_of_b_in_HSE06": "0.36 -0.32 0.88"}, {"nucleus": "³¹P", "count": 2, "place_Å": "-2.73 -0.01 2.77", "from_the_nearest_atom_with_the_most_spin_Å": 2.41, "neighbours": "4 Ga at 2.34 to 2.41 Å", "spin_on_each_atom": {"HSE06": 0.037, "DD-PBE0": 0.037, "r²SCAN": 0.037, "PBEsol": 0.036, "PBEsol on the mesh": 0.035}, "spin_in_its_sphere_in_HSE06": {"s": 0.004, "p": 0.015, "d": 0.001}, "isotropic_a_MHz": {"HSE06": 85.6, "DD-PBE0": 81.3, "r²SCAN": 85.9, "PBEsol": 75.7, "PBEsol on the mesh": 76.1}, "axial_b_MHz": {"HSE06": 10.1, "DD-PBE0": 10.2, "r²SCAN": 10.2, "PBEsol": 9.85, "PBEsol on the mesh": 9.66}, "principal_values_in_HSE06_MHz": [106, 76.3, 74.7], "axis_of_b_in_HSE06": "0.66 0.45 -0.60"}, {"nucleus": "³¹P", "count": 2, "caution": "Some of these results are doubtful; see the notes after them.", "place_Å": "-2.55 -2.53 -0.06", "from_the_nearest_atom_with_the_most_spin_Å": 4.01, "neighbours": "4 Ga at 2.36 to 2.58 Å", "spin_on_each_atom": {"HSE06": 0.017, "DD-PBE0": 0.018, "r²SCAN": 0.02, "PBEsol": 0.017, "PBEsol on the mesh": 0.024}, "spin_in_its_sphere_in_HSE06": {"s": 0.004, "p": 0.005, "d": 0.001}, "isotropic_a_MHz": {"HSE06": 75.0, "DD-PBE0": 73.1, "r²SCAN": 83.4, "PBEsol": 65.5, "PBEsol on the mesh": 112}, "axial_b_MHz": {"HSE06": 3.91, "DD-PBE0": 4.04, "r²SCAN": 4.54, "PBEsol": 3.75, "PBEsol on the mesh": 4.58}, "principal_values_in_HSE06_MHz": [82.8, 71.7, 70.4], "axis_of_b_in_HSE06": "0.66 0.52 -0.54", "notes_on_the_results": {"caution": ["Between the one k-point and the mesh, PBEsol differs by over a third in this shell's largest hyperfine coupling, so every method is rough there."]}}, {"nucleus": "³¹P", "count": 2, "place_Å": "-2.73 0.03 -2.76", "from_the_nearest_atom_with_the_most_spin_Å": 4.49, "neighbours": "4 Ga at 2.34 to 2.39 Å", "spin_on_each_atom": {"HSE06": 0.025, "DD-PBE0": 0.026, "r²SCAN": 0.028, "PBEsol": 0.025, "PBEsol on the mesh": 0.029}, "spin_in_its_sphere_in_HSE06": {"s": 0.003, "p": 0.011, "d": 0.001}, "isotropic_a_MHz": {"HSE06": 66.8, "DD-PBE0": 64.1, "r²SCAN": 71.7, "PBEsol": 60.7}, "axial_b_MHz": {"HSE06": 7.77, "DD-PBE0": 7.89, "r²SCAN": 8.32, "PBEsol": 7.66, "PBEsol on the mesh": 8.59}, "principal_values_in_HSE06_MHz": [82.3, 59.6, 58.4], "axis_of_b_in_HSE06": "0.65 -0.48 0.59"}, {"nucleus": "³¹P", "count": 2, "place_Å": "5.42 -5.42 0.01", "from_the_nearest_atom_with_the_most_spin_Å": 6.39, "neighbours": "4 Ga at 2.36 to 2.39 Å", "spin_on_each_atom": {"HSE06": 0.014, "DD-PBE0": 0.014, "r²SCAN": 0.015, "PBEsol": 0.015, "PBEsol on the mesh": 0.013}, "spin_in_its_sphere_in_HSE06": {"s": 0.003, "p": 0.004, "d": 0.001}, "isotropic_a_MHz": {"PBEsol": 77.4, "PBEsol on the mesh": 50.8}, "axial_b_MHz": {"HSE06": 2.94, "DD-PBE0": 2.93, "r²SCAN": 3.07, "PBEsol": 2.82, "PBEsol on the mesh": 2.94}, "principal_values_in_HSE06_MHz": [72.2, 64.3, 62.4], "axis_of_b_in_HSE06": "-0.45 0.51 0.73"}], "agreement_between_methods": {"about": "Each is against HSE06. The overlap is 1 − Σ|s − s′|/Σ(|s| + |s′|) over all atoms, and is 1 where their spins are the same. The counts and the mean are over the shells above that have a principal value of 5 MHz or more in HSE06, and the mean is of the changes' sizes, in the principal value whose axis lies nearest to that of HSE06's largest.", "DD-PBE0": {"overlap_of_the_atoms'_spins": 0.97, "shells_with_the_same_sign_of_a": "8 of 8", "same_strongest_shell": true, "mean_change_in_the_largest_principal_value_percent": 3}, "r²SCAN": {"overlap_of_the_atoms'_spins": 0.97, "shells_with_the_same_sign_of_a": "8 of 8", "same_strongest_shell": true, "mean_change_in_the_largest_principal_value_percent": 5}, "PBEsol": {"overlap_of_the_atoms'_spins": 0.93, "shells_with_the_same_sign_of_a": "8 of 8", "same_strongest_shell": true, "mean_change_in_the_largest_principal_value_percent": 11}}, "host_crystal": {"space_group": "F-43m", "primitive_cell_Å": ["2.7260 -2.7260 0.0000", "-2.7260 0.0000 -2.7260", "2.7260 2.7260 0.0000"], "supercell_matrix": [[-3, -6, -3], [-3, 0, 3], [-3, 0, -3]], "nearest_image_Å": 16.4}, "run_times": ["a rough start in PBEsol or PBEsol+U, an HSE06 relaxation, and the couplings in HSE06 and then in the three other methods, and in PBEsol on a mesh, in VASP (215 atoms): 7,207 s on 32 vCPUs (AMD EPYC)."]}